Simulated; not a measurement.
{"formula": "Sc3Hf4TiN8", "space_group": "R-3m", "property": "Bader charges", "method": {"name": "r²SCAN, with Bader's analysis of the density", "program": "our DFT code", "known_error": "In our tests on over 100 crystals, our DFT code's and VASP's mean charges of an element differed by 0.01 e in the median, and by about 0.3 e at most, in perchlorates, where our DFT code's match a calculation with all the electrons."}, "notes": ["A Bader charge is not an oxidation state: in a salt it's usually smaller, and in an alloy it also counts how the atoms share the space.", "Our own script averages the atoms' charges, and gives any maximum of the density on a bond between two like atoms of a non-metal or metalloid to those atoms.", "Electrons between the atoms, as in an electride, count as an atom's unless the density has a maximum there.", "The values leave out spin–orbit coupling."], "caution": "The crystal's structure or ground state is in some doubt; see the notes after the results.", "structure": {"cell": {"a": 6.344, "c": 15.495}, "sites": [["Sc", "9d", 0.5, 0, 0.5], ["Hf", "3a", 0, 0, 0], ["Hf", "9e", 0.5, 0, 0], ["Ti", "3b", 0, 0, 0.5], ["N", "6c", 0, 0, 0.2515], ["N", "18h", 0.1653, 0.8347, 0.5837]], "relaxed_in": "r²SCAN", "starting_structure": "a calculated one from the Alexandria database"}, "values": {"mean_charges_e": {"Sc": 1.78, "Hf": 2.15, "Ti": 1.75, "N": -1.96}, "mean_basin_volumes_Å3": {"Sc": 8.7, "Hf": 10.7, "Ti": 8.9, "N": 12.7}}, "ground_state": {"method": "r²SCAN", "program": "our DFT code", "energy_above_hull_meV_per_atom": 19, "magnetic_order": "none", "kind_of_order_is_decided_in_this_method": false}, "notes_on_the_results": {"notes": ["The remaining notes are on the crystal's structure and ground state.", "The magnetic order is undecided, since the lowest states are too close to rank with confidence."]}, "run_times": {"this_property": ["Our DFT code, r²SCAN single point with Bader charges (16 atoms, 1,568 k-points): 26 s on 16 vCPUs (AMD EPYC)."]}}